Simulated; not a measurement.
{"formula": "V9O21(PO4)", "space_group": "I-4", "property": "refractive index and optical absorption", "method": {"name": "r²SCAN by independent particles, moved to HSE06's gap, without excitons, local fields, phonons or spin–orbit coupling", "program": "dft", "known_error": "In our tests on 54 crystals with direct gaps over 1.2 eV, it missed the refractive index measured below the gap by 3% on average, while Abbe numbers were about a quarter too high, and absorption near the edge was often only half the measured."}, "notes": ["The onsets share the error of HSE06's gap. In our tests on 150 semiconductors to which it gave 1 to 4 eV, HSE06 missed the measured gap by 0.3 eV on average, and was up to about 1 eV too narrow in ionic ones.", "Coordinates of k are in the reciprocal axes of the conventional cell."], "structure": {"cell": {"a": 14.941, "c": 3.56}, "sites": [["V", "2a", 0, 0, 0], ["V", "8g", 0.1138, 0.2119, 0.9853], ["V", "8g", 0.1138, 0.6663, 0.9817], ["P", "2c", 0, 0.5, 0.25], ["O", "2b", 0, 0, 0.5], ["O", "8g", 0.0192, 0.7156, 0.9837], ["O", "8g", 0.0476, 0.427, 0.478], ["O", "8g", 0.0536, 0.1149, 0.993], ["O", "8g", 0.1071, 0.2473, 0.4876], ["O", "8g", 0.1474, 0.6567, 0.5102], ["O", "8g", 0.1766, 0.782, 0.0184]], "relaxed_in": "r²SCAN", "starting_structure": "a calculated one from the Materials Project"}, "values": {"refractive_index_at_long_wavelengths": 2.59, "electronic_permittivity": 6.73, "refractive_index_at_589_nm": 2.9, "refractive_index_at_589_nm_by_polarisation": {"across c": 2.82, "along c": 3.06}, "birefringence_at_long_wavelengths": 0.131, "birefringence_at_589_nm": 0.243, "abbe_number": null, "onset_of_direct_absorption_at_1_per_μm_eV": 2.36, "onset_above_band_gap_eV": 0.49, "onset_of_direct_absorption_at_10_per_μm_eV": 2.81, "direct_absorption_at_589_nm_per_μm": 0, "efficiency_of_an_ideal_solar_cell_0.5_μm_thick_by_direct_absorption_percent": 12.0}, "ground_state": {"method": "r²SCAN", "program": "dft", "energy_above_hull_meV_per_atom": 57, "magnetic_order": "none"}, "notes_on_the_results": {"notes": ["Every transition is moved up by 0.82 eV, which makes the least direct gap 2.14 eV, as in HSE06. The band gap in HSE06 is 1.87 eV, and without phonons nothing is absorbed between the two.", "The transition across r²SCAN's least direct gap, at the zone-boundary point k = (1, 0, 0), is forbidden or nearly so: its Kane energy 2|p|²/m is under 0.01 eV. The first transition at that point whose mean Kane energy is 1 eV or more lies 1.62 eV higher.", "The polarisations' onsets lie close together: their spread, from where one reaches 1 per μm to where all do, is 0.07 eV.", "Up to 9 eV, the mean ε₂, smoothed by 0.1 eV, has a peak of 10 at 4.5 eV.", "The mean index rises by 0.2526 from 656 to 486 nm, for an Abbe number of 7.5, which doesn't count, since the crystal absorbs at or near those wavelengths.", "Sunlight (AM1.5G) offers 17.7 mA/cm² above the band gap of 1.87 eV, of which a film 500 nm thick on a mirror, with no reflection at its front, absorbs 8.4 by direct transitions. With only the radiative loss of a perfect absorber with that gap, a film's efficiency would be 12.0%.", "The remaining notes are on the crystal's structure and ground state.", "At its size, the gap in r²SCAN is typically 20 to 40% too narrow, by our tests, and can be under half the real one."]}, "run_times": {"this_property": ["HSE06 single point with band energies (35 atoms, 40 k-points, bands at 4 k-points): 1.7 min on 16 vCPUs (AMD EPYC).", "r²SCAN single point with independent-particle optics (35 atoms, 40 k-points, 273 bands, k·p interpolation between the k-points): 4.5 min on 4 vCPUs (AMD EPYC).", "r²SCAN single point with independent-particle optics (35 atoms, 40 k-points, 1 k-point for the optics, 88 empty bands): 85 s on 4 vCPUs (AMD EPYC).", "Together these used 51 vCPU-minutes."]}}